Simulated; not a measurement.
{"formula": "Ra3MnTa2O9", "space_group": "P-3m1", "property": "band gap", "method": {"name": "HSE06, without phonons or spin–orbit coupling, but for the values that name the coupling", "program": "dft", "known_error": "In our tests on 44 magnetic insulators of 3d metals, HSE06 missed the measured gap, mostly an edge of absorption, by 0.7 eV on average, and was usually too wide."}, "notes": ["Whether the gap is direct is judged in the zone of the magnetic cell, which is twice as large as the crystal's primitive cell and folds its bands.", "Excitations within a partly filled d shell can absorb light far below this gap.", "That is with the moments along c, and is only an estimate, since a magnet's band edges may be other states in the two methods.", "The remaining notes are on the crystal's structure and ground state.", "Nearly all the compounds of Ra from which the hull is built are copies of like elements' compounds, so a missing competing phase is likelier than usual.", "r²SCAN+U can choose the wrong magnetic order, or give one to a crystal that really has none."], "structure": {"cell": {"a": 5.902, "c": 7.262}, "sites": [["Ra", "1a", 0, 0, 0], ["Ra", "2d", "1/3", "2/3", 0.337], ["Mn", "1b", 0, 0, 0.5], ["Ta", "2d", "1/3", "2/3", 0.828], ["O", "3e", 0.5, 0, 0], ["O", "6i", 0.1757, 0.8243, 0.6817]], "relaxed_in": "r²SCAN+U (U = 1.7 eV on Mn)", "starting_structure": "a guess, made by putting other elements into another crystal's structure, with its cell estimated from like compounds, by learned potentials and a fit to DFT's volumes"}, "values": {"band_gap_eV": 3.96, "gap_type": "indirect", "least_direct_gap_eV": 4.06, "band_gap_with_spin_orbit_eV": 3.9, "sizes_of_the_largest_moments_within_atomic_spheres_μB": {"Mn": 4.31}}, "ground_state": {"method": "r²SCAN+U", "program": "dft", "energy_above_hull_meV_per_atom": 0, "band_gap_eV": 3.02, "band_gap_with_spin_orbit_eV": 2.96, "magnetic_order": "antiferromagnetic"}, "notes_on_the_results": {"notes": ["The gap with spin–orbit coupling is HSE06's, less the 0.06 eV that the coupling takes from the gap in r²SCAN+U on this structure."]}, "run_times": {"this_property": ["HSE06 single point with band energies (30 atoms, 12 k-points, bands at 3 k-points, spin-polarised): 56 s on 32 vCPUs (AMD EPYC)."]}}